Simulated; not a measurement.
{"formula": "Sr5MgGa4", "space_group": "P4/mmm", "property": "relaxed structure and formation energy", "method": {"name": "r²SCAN", "program": "dft", "known_error": "On alloys and other crystals with few anions or none in our tests, it missed measured formation enthalpies by 0.05 eV per atom and volumes by 1.5% on average. Its competing phases and elements may have used any of our builds. Put on one zero, their energies agreed within 0.13 meV per atom in nine of ten, but about one magnetic run in fifty ended in another state."}, "notes": ["A learned potential took the relaxation's first steps, and DFT finished it. No distortion of lower symmetry was looked for, except any that an order of spins or orbitals brings, so the crystal may be unstable against one.", "The hull is built from a list of measured and predicted phases of these elements, in the same method. Most of those were relaxed by a learned potential and then loosely by DFT, which in a few left the potential's cell as it was.", "The states at the Fermi level are averaged over about 0.1 eV.", "A label such as Sr1 counts that element's sites, in the structure's order.", "The formation energy is relative to fcc Sr (ferromagnetic in r²SCAN, unlike the real metal; the moments lower that metal by about 8 meV per Sr atom), hcp Mg and α-Ga.", "Our list of phases has no other structure of this formula, so none was compared."], "structure": {"cell": {"a": 3.893, "c": 20.183}, "sites": [["Sr", "1a", 0, 0, 0], ["Sr", "2g", 0, 0, 0.1914], ["Sr", "2g", 0, 0, 0.3807], ["Mg", "1d", 0.5, 0.5, 0.5], ["Ga", "2h", 0.5, 0.5, 0.0959], ["Ga", "2h", 0.5, 0.5, 0.2886]], "relaxed_in": "r²SCAN", "before_relaxation": {"source": "a calculated one from the Alexandria database", "space_group": "P4/mmm", "cell": {"a": 3.937, "c": 19.97}, "sites": [["Sr", "1a", 0, 0, 0], ["Sr", "2g", 0, 0, 0.1937], ["Sr", "2g", 0, 0, 0.3835], ["Mg", "1d", 0.5, 0.5, 0.5], ["Ga", "2h", 0.5, 0.5, 0.0981], ["Ga", "2h", 0.5, 0.5, 0.2894]]}}, "values": {"formation_energy_eV_per_atom": -0.325, "energy_above_hull_meV_per_atom": 103, "cohesive_energy_eV_per_atom": 2.53, "band_gap_eV": 0.0, "states_at_fermi_level_per_eV_per_atom": 0.58, "unenhanced_sommerfeld_coefficient_mJ_per_K2_per_mol_of_atoms": 1.38, "density_g_per_cm3": 4.02, "volume_Å3_per_atom": 30.58, "magnetic_order": "none", "dimensions_of_bonding": 3, "is_polar": false, "nearest_neighbours_Å": {"Sr–Ga": 3.32, "Sr–Mg": 3.66}, "neighbours": {"Sr1": "8 Ga at 3.36 Å and 6 Sr (2 at 3.86 and 4 at 3.89 Å)", "Sr2": "8 Ga (4 at 3.36 and 4 at 3.38 Å) and 6 Sr (1 at 3.82, 1 at 3.86 and 4 at 3.89 Å)", "Sr3": "4 Ga at 3.32 Å, 4 Mg at 3.66 Å and 5 Sr (1 at 3.82 and 4 at 3.89 Å)", "Mg": "8 Sr at 3.66 Å", "Ga1": "8 Sr at 3.36 Å [cube]", "Ga2": "8 Sr (4 at 3.32 and 4 at 3.38 Å) [cube]"}, "shortest_distances_of_other_pairs_Å": {"Ga–Ga": 3.87, "Mg–Mg": 3.89}, "lowest_mixture_of_other_formulas": [{"formula": "Sr8Ga7", "space_group": "P2_13", "share_of_atoms": 0.833, "formation_energy_eV_per_atom": -0.481, "structure_is_from": "the Materials Project"}, {"formula": "SrMg2", "space_group": "P6_3/mmc", "share_of_atoms": 0.133, "formation_energy_eV_per_atom": -0.111, "structure_is_from": "the Materials Project"}, {"formula": "SrMgGa", "space_group": "P4/nmm", "share_of_atoms": 0.033, "formation_energy_eV_per_atom": -0.382, "structure_is_from": "Alexandria"}], "energy_above_that_mixture_meV_per_atom": 103}, "notes_on_the_results": {"notes": ["No moments survive from a start with parallel spins."]}, "run_times": {"relaxation_and_ground_state": ["The learned potential PET-MAD, first guess at the structure, which DFT may not use (10 atoms): 9 s on 4 vCPUs (AMD EPYC).", "r²SCAN single point, 4 runs (10 atoms): from 11 s (100 k-points, light settings) to 22 s (324 k-points) on 4 vCPUs (Intel Xeon), summing to 74 s.", "r²SCAN relaxation (10 atoms, 128 k-points, 5 steps): 6 s on 16 vCPUs (AMD EPYC).", "r²SCAN single point with band energies (10 atoms, 144 k-points, bands at 96 k-points): 17 s on 16 vCPUs (Intel Xeon).", "Together these used 12 vCPU-minutes."]}}